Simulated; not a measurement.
{"formula": "Rb3Co(CN)6", "space_group": "P2_1/c", "property": "elastic stiffness", "method": {"name": "r²SCAN, from the stresses under strains of about 1% with the atoms relaxed, at 0 K", "program": "dft", "known_error": "In our tests of r²SCAN on semiconductors and insulators without moments, the bulk modulus was typically 6% from the measured one (167 crystals), and the shear modulus 4%, mostly too high (57)."}, "notes": ["The constants are the independent ones, in Voigt's notation, with x along a and y in the plane of a and b.", "The first three moduli are a polycrystal's, as Hill's means of Reuss's and Voigt's bounds, and they give the sound speeds and the Debye temperature. The hydrostatic bulk modulus is a single crystal's, in the limit of zero pressure. The minimum conductivity is Cahill's estimate of what vibrations alone would carry in the same solid fully disordered, at high temperature, and isn't the crystal's.", "An elastically stable crystal can still have unstable vibrations.", "The remaining notes are on the crystal's structure and ground state.", "The gap in r²SCAN is typically 20 to 30% too narrow, by our tests.", "r²SCAN puts the magnetic metals Cr, Fe and Co too low in energy beside many of their compounds, so this crystal's energy above the hull may be too high."], "values": {"bulk_modulus_GPa": 18.3, "shear_modulus_GPa": 6.0, "young_modulus_GPa": 16.2, "poisson_ratio": 0.35, "elastically_stable": true, "elastic_constants_GPa": {"C11": 21.9, "C12": 15.2, "C13": 13.3, "C22": 27.6, "C23": 12.6, "C33": 35.7, "C44": 6.2, "C55": 9.3, "C66": 3.3, "C15": -3.1, "C25": 1.6, "C35": 0.0, "C46": -0.4}, "density_g_per_cm3": 2.47, "hydrostatic_bulk_modulus_GPa": 18.0, "bulk_modulus_bounds_GPa": [18.0, 18.6], "shear_modulus_bounds_GPa": [5.3, 6.7], "universal_anisotropy_index": 1.4, "bulk_over_shear_modulus": 3.05, "young_moduli_along_x_y_z_GPa": [10.6, 15.2, 26.8], "linear_compressibilities_along_x_y_z_per_TPa": [29.8, 13.9, 12.0], "longitudinal_sound_speed_km_per_s": 3.26, "transverse_sound_speed_km_per_s": 1.56, "mean_sound_speed_km_per_s": 1.75, "debye_temperature_K": 193, "minimum_lattice_thermal_conductivity_W_per_m_K": 0.48}, "structure": {"cell": {"a": 7.242, "b": 10.615, "c": 8.688, "beta": 108.04}, "sites": [["Rb", "2a", 0, 0, 0], ["Rb", "4e", 0.4986, 0.2281, 0.1269], ["Co", "2c", 0, 0, 0.5], ["C", "4e", 0.1163, 0.6592, 0.0228], ["C", "4e", 0.1738, 0.0556, 0.3925], ["C", "4e", 0.181, 0.0463, 0.6983], ["N", "4e", 0.1952, 0.7439, 0.5406], ["N", "4e", 0.2811, 0.0895, 0.3254], ["N", "4e", 0.2936, 0.0731, 0.8219]], "relaxed_in": "r²SCAN", "starting_structure": "a calculated one from the Materials Cloud three-dimensional crystals database, as copied in the data set Massive Atomic Diversity"}, "ground_state": {"method": "r²SCAN", "program": "dft", "energy_above_hull_meV_per_atom": 38, "magnetic_order": "none"}, "run_times": {"this_property": ["r²SCAN relaxation in a fixed cell for the elastic constants, 9 runs (32 atoms, 36 k-points): from 17 s (3 steps) to 35 s (5 steps) on 16 vCPUs (AMD EPYC), summing to 3.9 min."]}}